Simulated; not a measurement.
{"material": "amorphous SiO₂/largely crystalline HfO₂ with an oxide layer of 75% Lu and 25% Ba", "family": "dipole layers between amorphous silica and largely crystalline hafnia", "design": {"dopant": "Lu", "codopant": "Ba", "share": 25}, "added_cations_1e14_per_cm2": {"Ba": 1.81, "Lu": 5.44}, "method": "Learned potentials made this structure. NEP89 quenched the two films, and PET-MAD relaxed them, and then, with every mass set to 25 u, melted the middle of the stack at 5000 K, held it at 3200 K for 4.5 ps, cooled it to 1400 K in 9 ps and then to 100 K, and relaxed it. r²SCAN at 500 eV (PAW, Γ point, dipole correction) then relaxed it for up to 12 steps, towards 0.12 eV/Å. Atoms tagged 0 stayed where the potentials put them, and those tagged 2 moved as one body. The undoped stacks' and crystalline oxides' values were calculated beforehand in the DFT code, with the same PAW files. A threshold shift is the vacuum step of a blank, which is the same stack with a layer of HfO₂, less this stack's.", "check_against_measurements": "This method missed its check: for six elements, differences between mean shifts were 0.32 V off, where 0.25 was allowed and predicting no change gives 0.44. That supports a large change's direction, and not its size. The other quantities are unchecked. No measured shift was compared for Ba. No measured shift was compared for Lu.", "limits": "There is no silicon channel, gate metal or fixed charge, and the layer was put at the interface by hand. The potentials have no explicit long-range electrostatics. PET-MAD's energies favour large dipoles more than r²SCAN's do, so it probably exaggerates differences between layers. The slab's free faces can set its gap. The melt's height is fixed by an assumed volume for each oxide, which the added thickness mostly repeats.", "note": "This is one small glass. Its step scatters from glass to glass by 0.6 to 1.2 V, depending on the layer, so only the mean of many is a prediction. A state's shares are as the DFT code divides it among the atoms, and another division would give other shares.", "zero_of_the_shifts": "The blank only adds HfO₂ to HfO₂, which should shift nothing, yet its vacuum step lies 0.26 ± 0.05 V from that of the stack with no layer, for an unknown cause. So the zero of these shifts is unsure by about that much, and those from the blank were mostly more negative than the measured ones.", "threshold_shift_of_all_cells_V": {"mean": -0.548, "standard_error": 0.073, "cells": 128, "mean_from_the_stack_with_no_layer": -0.284}, "r2SCAN": {"vacuum_step_hafnia_less_silica_eV": -0.748, "slab_gap_eV": 4.239, "highest_filled_state_shares": {"Si": 0.01, "O": 0.9, "Hf": 0.01, "Lu": 0.07, "Ba": 0.01}, "lowest_empty_state_shares": {"Si": 0.11, "O": 0.64, "Hf": 0.04, "Lu": 0.15, "Ba": 0.06}, "threshold_shift_V": -0.648, "largest_force_left_eV_per_angstrom": 0.407, "dopants": {"Ba": {"effective_coordination_number": 4.71, "oxygen_bond_angstrom": 2.752, "share_of_its_oxygens_on_Si": 0.67, "share_of_its_oxygens_on_Hf": 0.25}, "Lu": {"effective_coordination_number": 5.03, "oxygen_bond_angstrom": 2.198, "share_of_its_oxygens_on_Si": 0.57, "share_of_its_oxygens_on_Hf": 0.39}}, "Si_O_Si_bridges": 41, "oxygens_on_one_Si": 14, "O_O_bonds": 0}, "structure_from_the_learned_potentials": {"cell_angstrom": [10.5, 10.5, 29.0], "elements": "Si O O Si O O O O O O O O O O Si O O O O Si O Si O Si O O O Si O O Si O Si Si O O O O O Si O O Si Si Si Si Si O O O O O O Si Si O O O Si Si Si Si O O O O O O Si Si O O O O Hf O O Hf Hf O O Hf O O O O O Hf Hf O O Hf Hf O O Hf O O O O O Hf O O O Hf Hf Hf O O Hf O O O Hf O O O O O O O O Hf O Hf Hf Hf Hf O O O O O O O O Hf Hf Hf Hf O O O O Lu Lu Ba Lu O Lu Lu O Lu O O O O O O O O Ba", "tags": "1001111100110100100000001010110110011001000101000001100100111100111110012212212222211111122211212111212122211212122211221122112121112212122211111111111111111111111", "positions_angstrom": [[5.267, 5.494, 10.052], [6.033, 1.217, 6.397], [3.886, 8.082, 8.713], [4.365, 2.118, 14.011], [0.721, 1.254, 11.747], [4.652, 8.602, 15.362], [0.091, 0.643, 9.247], [5.803, 6.937, 10.791], [4.447, 2.524, 8.124], [1.002, 2.716, 5.36], [3.204, 2.203, 12.794], [1.918, 9.794, 10.647], [8.086, 0.843, 8.083], [1.33, 7.57, 9.727], [3.244, 1.565, 8.653], [6.092, 9.52, 7.929], [8.997, 3.525, 11.982], [9.304, 9.105, 8.132], [6.905, 5.936, 6.126], [1.547, 9.244, 5.964], [5.449, 5.414, 8.376], [9.769, 4.477, 8.593], [0.288, 3.91, 7.493], [2.596, 6.413, 6.087], [10.428, 4.928, 10.085], [10.462, 9.365, 5.685], [8.38, 0.072, 10.467], [6.982, 0.121, 7.099], [3.496, 2.553, 15.348], [3.764, 5.391, 10.604], [2.14, 1.703, 5.975], [1.802, 7.737, 12.336], [8.668, 9.627, 11.827], [4.805, 9.402, 8.9], [7.857, 9.764, 6.031], [8.808, 3.269, 9.076], [4.794, 8.587, 12.766], [8.753, 5.523, 7.903], [1.642, 5.239, 5.489], [1.589, 2.202, 12.764], [5.622, 3.816, 6.224], [9.032, 7.354, 6.068], [8.516, 5.862, 6.339], [10.146, 6.219, 14.297], [4.952, 2.414, 6.573], [1.271, 0.734, 10.348], [9.152, 8.893, 6.496], [4.192, 6.049, 6.068], [2.104, 0.169, 5.423], [2.278, 7.878, 5.382], [9.487, 4.816, 5.478], [2.501, 1.764, 10.047], [3.723, 8.385, 17.9], [5.515, 5.344, 6.74], [2.284, 7.912, 8.464], [5.35, 9.53, 10.406], [2.138, 6.531, 7.642], [2.01, 1.713, 7.611], [9.134, 10.495, 8.993], [4.192, 9.452, 14.088], [1.126, 8.424, 11.086], [10.261, 4.46, 11.663], [3.814, 0.082, 8.491], [1.738, 9.137, 7.568], [1.194, 3.706, 12.148], [9.006, 5.164, 14.705], [10.058, 8.823, 11.4], [4.711, 0.494, 14.051], [5.806, 8.404, 11.489], [0.465, 4.179, 5.902], [3.65, 2.209, 5.626], [7.344, 8.693, 11.956], [7.369, 9.964, 23.573], [2.121, 2.953, 23.591], [7.683, 8.211, 19.483], [2.121, 9.958, 23.579], [4.564, 6.45, 23.64], [2.37, 8.19, 19.5], [5.994, 2.954, 22.099], [9.808, 2.957, 23.637], [7.368, 2.961, 23.567], [0.748, 9.959, 22.107], [9.81, 6.46, 23.631], [3.958, 6.164, 16.429], [1.184, 8.029, 17.828], [8.769, 10.001, 19.607], [3.62, 2.829, 19.889], [4.963, 2.848, 18.354], [7.606, 4.719, 19.458], [2.121, 6.46, 23.589], [4.565, 2.948, 23.635], [0.75, 2.96, 22.116], [2.429, 4.609, 19.491], [1.054, 6.177, 15.223], [10.134, 4.708, 21.822], [5.026, 9.957, 18.364], [2.157, 8.206, 21.627], [1.007, 9.845, 19.857], [6.265, 9.949, 19.959], [8.765, 2.986, 19.69], [7.405, 8.208, 21.622], [10.229, 6.46, 18.356], [10.132, 8.21, 21.816], [1.003, 6.526, 19.991], [2.16, 4.711, 21.634], [8.663, 8.209, 23.204], [3.413, 1.201, 23.212], [7.722, 1.249, 19.441], [3.463, 4.051, 17.779], [7.407, 4.716, 21.618], [2.459, 1.137, 19.573], [4.564, 9.951, 23.637], [8.781, 6.453, 19.779], [9.81, 9.959, 23.63], [8.66, 1.208, 23.201], [7.404, 1.209, 21.615], [9.112, 1.298, 17.809], [6.268, 6.454, 19.923], [10.133, 1.212, 21.817], [4.877, 1.202, 21.816], [1.105, 4.922, 18.004], [6.266, 2.969, 19.939], [4.882, 4.705, 21.824], [3.413, 8.2, 23.213], [3.592, 9.934, 19.834], [5.016, 6.54, 18.134], [8.66, 4.708, 23.204], [10.243, 9.97, 18.082], [5.995, 9.954, 22.105], [1.03, 3.01, 19.903], [6.258, 1.188, 17.986], [0.662, 3.032, 16.319], [2.157, 1.213, 21.627], [4.881, 8.202, 21.822], [6.09, 4.692, 17.971], [7.37, 6.46, 23.583], [9.064, 4.747, 17.921], [0.751, 6.459, 22.112], [6.0, 6.455, 22.11], [3.416, 4.702, 23.217], [10.312, 3.041, 18.2], [6.246, 8.219, 18.006], [3.358, 5.184, 13.934], [1.109, 1.172, 18.108], [9.776, 7.78, 14.237], [2.686, 7.832, 16.026], [2.447, 4.548, 15.874], [5.8, 5.564, 14.235], [1.862, 1.288, 16.08], [8.989, 10.481, 13.132], [2.453, 5.682, 12.205], [0.268, 9.575, 14.053], [2.537, 9.484, 14.375], [7.603, 2.839, 10.575], [9.127, 8.178, 17.929], [0.009, 5.754, 12.638], [0.932, 1.655, 14.125], [3.731, 1.084, 17.857], [3.54, 6.368, 19.492], [5.715, 2.967, 13.866], [0.345, 10.127, 16.093], [6.245, 4.324, 10.607], [8.836, 2.624, 14.707]]}, "structure_after_r2SCAN": {"cell_angstrom": [10.5, 10.5, 29.0], "elements": "Si O O Si O O O O O O O O O O Si O O O O Si O Si O Si O O O Si O O Si O Si Si O O O O O Si O O Si Si Si Si Si O O O O O O Si Si O O O Si Si Si Si O O O O O O Si Si O O O O Hf O O Hf Hf O O Hf O O O O O Hf Hf O O Hf Hf O O Hf O O O O O Hf O O O Hf Hf Hf O O Hf O O O Hf O O O O O O O O Hf O Hf Hf Hf Hf O O O O O O O O Hf Hf Hf Hf O O O O Lu Lu Ba Lu O Lu Lu O Lu O O O O O O O O Ba", "tags": "1001111100110100100000001010110110011001000101000001100100111100111110012212212222211111122211212111212122211212122211221122112121112212122211111111111111111111111", "positions_angstrom": [[5.288, 5.592, 10.01], [6.033, 1.217, 6.397], [3.886, 8.082, 8.713], [4.71, 2.129, 13.386], [0.611, 1.561, 11.53], [5.26, 9.29, 15.505], [0.085, 0.693, 9.091], [5.899, 7.0, 10.725], [4.447, 2.524, 8.124], [1.002, 2.716, 5.36], [3.383, 2.233, 12.376], [1.833, 9.937, 10.642], [8.086, 0.843, 8.083], [1.41, 7.583, 9.771], [3.244, 1.565, 8.653], [6.092, 9.52, 7.929], [9.062, 3.736, 12.021], [9.304, 9.105, 8.132], [6.905, 5.936, 6.126], [1.547, 9.244, 5.964], [5.449, 5.414, 8.376], [9.769, 4.477, 8.593], [0.288, 3.91, 7.493], [2.596, 6.413, 6.087], [10.574, 4.909, 10.006], [10.462, 9.365, 5.685], [8.472, 0.086, 10.468], [6.982, 0.121, 7.099], [4.09, 2.495, 14.87], [3.773, 5.55, 10.507], [2.14, 1.703, 5.975], [1.908, 7.98, 12.363], [8.789, 9.645, 11.806], [4.805, 9.402, 8.9], [7.857, 9.764, 6.031], [8.772, 3.341, 9.21], [5.107, 8.425, 12.901], [8.753, 5.523, 7.903], [1.642, 5.239, 5.489], [1.77, 2.222, 12.521], [5.622, 3.816, 6.224], [9.032, 7.354, 6.068], [8.516, 5.862, 6.339], [10.52, 6.232, 14.109], [4.952, 2.414, 6.573], [1.189, 0.855, 10.234], [9.152, 8.893, 6.496], [4.192, 6.049, 6.068], [2.104, 0.169, 5.423], [2.278, 7.878, 5.382], [9.487, 4.816, 5.478], [2.476, 1.835, 10.002], [4.237, 8.031, 17.496], [5.515, 5.344, 6.74], [2.284, 7.912, 8.464], [5.325, 9.528, 10.437], [2.138, 6.531, 7.642], [2.01, 1.713, 7.611], [9.137, 10.511, 8.965], [4.685, 9.606, 14.032], [1.17, 8.503, 11.057], [10.38, 4.543, 11.594], [3.814, 0.082, 8.491], [1.738, 9.137, 7.568], [1.287, 3.802, 12.242], [9.546, 5.075, 14.604], [10.089, 8.76, 11.323], [5.097, 0.525, 13.398], [5.932, 8.427, 11.474], [0.465, 4.179, 5.902], [3.65, 2.209, 5.626], [7.466, 8.719, 11.912], [7.882, 9.699, 23.087], [2.634, 2.688, 23.104], [8.141, 7.943, 18.974], [2.634, 9.692, 23.092], [5.078, 6.184, 23.153], [2.92, 7.943, 19.068], [6.507, 2.688, 21.613], [10.322, 2.691, 23.15], [7.882, 2.695, 23.08], [1.262, 9.693, 21.621], [10.323, 6.195, 23.144], [4.521, 6.159, 15.8], [1.696, 7.795, 17.406], [9.272, 9.749, 19.162], [4.118, 2.626, 19.336], [5.517, 2.631, 17.853], [8.155, 4.451, 18.986], [2.634, 6.195, 23.103], [5.078, 2.682, 23.148], [1.264, 2.694, 21.63], [2.957, 4.424, 19.036], [1.603, 6.13, 14.712], [10.647, 4.442, 21.335], [5.551, 9.669, 17.628], [2.67, 7.94, 21.141], [1.536, 9.583, 19.429], [6.769, 9.674, 19.368], [9.273, 2.696, 19.252], [7.918, 7.942, 21.136], [10.739, 6.206, 17.911], [10.645, 7.944, 21.329], [1.517, 6.251, 19.528], [2.673, 4.445, 21.148], [9.176, 7.943, 22.718], [3.926, 0.935, 22.726], [8.197, 0.965, 18.946], [4.213, 4.145, 17.361], [7.92, 4.45, 21.132], [3.04, 0.887, 19.11], [5.077, 9.685, 23.151], [9.284, 6.188, 19.307], [10.323, 9.693, 23.144], [9.173, 0.943, 22.715], [7.917, 0.943, 21.129], [9.636, 1.059, 17.352], [6.774, 6.159, 19.431], [10.646, 0.946, 21.331], [5.39, 0.936, 21.329], [1.73, 4.778, 17.485], [6.762, 2.694, 19.45], [5.396, 4.439, 21.338], [3.926, 7.934, 22.726], [4.131, 9.704, 19.228], [5.481, 6.173, 17.647], [9.174, 4.442, 22.718], [10.766, 9.708, 17.716], [6.508, 9.688, 21.618], [1.549, 2.824, 19.452], [6.783, 0.973, 17.44], [1.278, 2.825, 15.942], [2.67, 0.947, 21.141], [5.394, 7.936, 21.335], [6.741, 4.396, 17.444], [7.884, 6.194, 23.097], [9.665, 4.451, 17.503], [1.264, 6.193, 21.626], [6.513, 6.189, 21.623], [3.929, 4.436, 22.731], [10.846, 2.743, 17.814], [6.757, 7.853, 17.472], [3.8, 4.99, 13.531], [1.631, 0.936, 17.72], [10.091, 7.762, 14.226], [3.084, 7.743, 15.71], [3.0, 4.417, 15.49], [6.222, 5.447, 13.563], [2.474, 1.047, 15.712], [9.23, 10.453, 13.098], [2.572, 5.792, 12.19], [0.632, 9.498, 13.795], [3.066, 9.519, 14.335], [7.549, 2.923, 10.808], [9.652, 7.929, 17.504], [0.175, 5.938, 12.397], [1.362, 1.37, 13.815], [4.23, 0.938, 17.314], [4.076, 6.143, 19.122], [6.058, 2.864, 12.879], [0.917, 9.911, 15.793], [6.275, 4.498, 10.66], [9.411, 2.525, 14.606]]}, "run_times": ["melt and quench of 2 cells with the learned potential PET-MAD, 64 runs (163 atoms): 1,997 to 6,034 s each on 4 vCPUs (AMD EPYC, Intel Xeon).", "r²SCAN relaxation, 128 runs (163 atoms): 150 to 2,032 s each on 16 vCPUs (AMD EPYC, Intel Xeon).", "HSE06 single point, 4 runs (163 atoms): 460 to 1,134 s each on 16 vCPUs (AMD EPYC, Intel Xeon)."]}